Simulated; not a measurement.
{"formula": "Ge3S2Cl2", "space_group": "C2/m", "property": "one free layer's structure and bands, and the energy to peel it off the crystal", "method": {"name": "r²SCAN+rVV10, with HSE06 for the gap that is marked so", "program": "dft", "known_error": "In our tests its exfoliation energies lay within the wide scatter of measurements for three crystals and 35% under the one measurement for a fourth, the gaps of 11 monolayers were on average a fifth narrower than tunnelling spectra give on a substrate (which itself narrows them), and the ionisation energies of three dichalcogenides were within 0.15 eV of the usual values on a substrate, so that with the narrow gaps their affinities came out 0.4 to 0.6 eV too large, while wide-gap BN's ionisation energy was 1.5 eV too small. Those tests were all without HSE06."}, "notes": ["Here k is in the reciprocal vectors of the layer's cell.", "The layer's values leave out spin–orbit coupling.", "The layer was relaxed with about 14 Å of vacuum between its images, keeping its symmetry, and wasn't tested for distortions or unstable vibrations. Its cell is converged to about 0.3% by its stress, with any steps made between relaxations in fixed cells.", "The space group and the ground state are the bulk crystal's, as are the sizes of the errors in the later notes, though their warnings about the method hold for the layer too."], "caution": "Some of these results are doubtful; see the notes after them.", "values": {"exfoliation_energy_meV_per_Å2": 24.2, "exfoliation_energy_meV_per_atom": 97, "layer_band_gap_eV": 1.81, "layer_gap_is_direct": false, "layer_least_direct_gap_eV": 2.08, "layer_valence_top_at": "a point near k = (0.25, 0.36)", "layer_conduction_bottom_at": "a point near k = (0.46, −0.22)", "layer_band_gap_hse06_eV": 2.28, "layer_ionisation_energy_eV": 5.52, "layer_electron_affinity_eV": 3.71, "layer_magnetic_order": "none", "layer_thickness_between_outermost_nuclei_Å": 3.39, "layer_strain_when_freed_percent": {"least": -0.9, "greatest": 0.6}, "layer_spacing_in_the_crystal_Å": 5.67, "shortest_contact_between_layers_Å": 3.17}, "structure": {"free_layer": {"layer_group_in_its_standard_setting": "c2/m11", "cell": {"a": 3.719, "b": 7.759, "gamma": 103.87}, "columns": ["element", "x", "y", "height_Å"], "atoms": [["Ge", 0.2245, 0.449, -1.437], ["Ge", 0.0, 0.0, 0.0], ["Ge", 0.7755, 0.551, 1.437], ["S", 0.8279, 0.6558, -0.842], ["S", 0.1721, 0.3442, 0.842], ["Cl", 0.554, 0.108, -1.693], ["Cl", 0.446, 0.892, 1.693]], "relaxed_in": "r²SCAN+rVV10"}, "bulk_crystal": {"cell": {"a": 15.208, "b": 3.696, "c": 5.822, "beta": 103.28}, "sites": [["Ge", "2a", 0, 0, 0], ["Ge", "4i", 0.2544, 0, 0.2605], ["S", "4i", 0.1584, 0, 0.8545], ["Cl", "4i", 0.4223, 0, 0.6994]], "relaxed_in": "r²SCAN+rVV10", "starting_structure": "a calculated one from the Alexandria database"}}, "ground_state": {"method": "r²SCAN+rVV10", "program": "dft", "energy_above_hull_meV_per_atom": 75, "magnetic_order": "none"}, "notes_on_the_results": {"notes": ["Where the edges lie is less sure than the gap, since other valleys may come close.", "In HSE06, by the DFT code, at the same positions and without spin–orbit coupling, the layer's gap is 2.28 eV, indirect by 0.27 eV. The crystal's gap in HSE06 is 1.44 eV.", "The shortest contact between the crystal's layers is Ge–Cl, which may be partly a chemical bond, unlike those in the van der Waals crystals of our tests.", "The remaining notes are on the crystal's structure and ground state.", "At its size, the gap in r²SCAN+rVV10 is typically 20 to 40% too narrow, by our tests, and can be under half the real one."]}, "run_times": {"this_property": ["r²SCAN+rVV10 single point, 16 runs (7 atoms): from 8 s (90 k-points) to 14 s (18 k-points, cell with vacuum) on 4 vCPUs (Intel Xeon), summing to 2.7 min.", "r²SCAN+rVV10 relaxation in a fixed cell, 4 runs (7 atoms, 18 k-points, cell with vacuum): from 12 s (4 steps) to 15 s (6 steps) on 4 vCPUs (Intel Xeon), summing to 55 s.", "r²SCAN+rVV10 single point with band energies, 2 runs (7 atoms, 18 k-points, cell with vacuum): 9 s (bands at 43 k-points) and 11 s (bands at 63 k-points) on 16 vCPUs (Intel Xeon).", "HSE06 single point with band energies, 2 runs (7 atoms): 13 s (135 k-points, bands at 5 k-points) and 20 s (20 k-points, bands at 4 k-points) on 16 vCPUs.", "Together these used 29 vCPU-minutes."]}}